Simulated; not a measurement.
{"formula": "YCoCuGe2", "space_group": "I-4m2", "property": "plasma frequency and Fermi velocity", "method": {"name": "r²SCAN", "program": "The DFT code and BoltzTraP2 26.3.1", "known_error": "In our tests on 28 metals, its plasma frequencies missed the measured ones by 13% in the median and were mostly too high, most of all in the magnets Fe and FeSn, at 1.7 and 2.6 times the measured."}, "notes": ["BoltzTraP2 interpolated the bands from 264 irreducible k-points. The sums over the Fermi surface are at 300 K, without spin–orbit coupling. The plasma frequency is Drude's, unscreened. All electrons are taken to have one mean free path λ, which isn't calculated. Correlations that make electrons heavier are left out.", "These are the figures of the magnetic order that is given, and can change much with that order.", "The remaining notes are on the crystal's structure and ground state.", "r²SCAN puts the magnetic metals Cr, Fe and Co too low in energy beside many of their compounds, so one that has been made can seem unstable, most of all where that element is among its competing phases.", "r²SCAN can give a metal moments that are too large, or that the real one lacks, and can choose the wrong order."], "caution": "The crystal's structure or ground state is in some doubt; see the notes after the results.", "values": {"plasma_frequency_eV": 4.46, "rms_fermi_velocity_1e5_m_per_s": 6.49, "resistivity_times_mean_free_path_1e-16_ohm_m2": 17.4, "lowest_plasma_frequency_eV": 4.24, "highest_plasma_frequency_eV": 4.86, "resistivity_times_mean_free_path_along_best_axis_1e-16_ohm_m2": 14.2, "resistivity_times_mean_free_path_along_worst_axis_1e-16_ohm_m2": 19.6, "spin_polarisation_of_current_percent": 47}, "structure": {"cell": {"a": 4.007, "c": 10.214}, "sites": [["Y", "2a", 0, 0, 0], ["Co", "2c", 0, 0.5, 0.25], ["Cu", "2d", 0, 0.5, 0.75], ["Ge", "4e", 0, 0, 0.378]], "relaxed_in": "r²SCAN", "starting_structure": "a calculated one from the Alexandria database"}, "ground_state": {"method": "r²SCAN", "program": "dft", "energy_above_hull_meV_per_atom": 25, "magnetic_order": "ferromagnetic", "kind_of_order_is_decided_in_this_method": false}, "notes_on_the_results": {"notes": ["The plasma frequency is 4.24 eV in the ab plane and 4.86 along c, with a root mean square of 4.46.", "The resistivity times λ is 19.6 × 10⁻¹⁶ Ω m² in the ab plane and 14.2 along c, with a harmonic mean of 17.4.", "The mean plasma frequency is 3.82 eV for the majority spin and 2.30 eV for the minority spin, which add in squares. In these sums the two spins have 0.14 and 0.16 states per eV and atom, with root-mean-square velocities of 8.22 and 4.55 × 10⁵ m/s. With one relaxation time, the current's spin polarisation is 47%, in favour of the majority spin.", "The remaining notes are on the crystal's structure and ground state.", "The magnetic order is undecided, since the lowest states are too close to rank with confidence."]}, "run_times": {"this_property": ["r²SCAN single point with band energies (5 atoms, 1,152 k-points, bands at 89 k-points, spin-polarised): 33 s on 4 vCPUs (AMD EPYC).", "r²SCAN single point with band energies, 2 runs (5 atoms, 1,152 k-points, spin-polarised): 18 s (bands at 264 k-points) and 21 s (bands at 320 k-points) on 16 vCPUs (AMD EPYC).", "BoltzTraP2, band interpolation and Boltzmann transport, 2 runs (5 atoms, 6 bands): 12 s (264 irreducible k-points) and 13 s (89 irreducible k-points) on 4 vCPUs (AMD EPYC).", "Together these used 14 vCPU-minutes."]}}